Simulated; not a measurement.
{"title": "Selective deposition: binding and first reactions of aniline on amorphous Si₂N₂O with 1.7 NH₂, 3.4 OH and 3.4 NH per nm²", "notation": "A star marks what is bound to the surface.", "series": [{"series": "Selective deposition: aniline on each surface", "what_changes": "the surface"}, {"series": "Selective deposition: each inhibitor on amorphous Si₂N₂O with 1.7 NH₂, 3.4 OH and 3.4 NH per nm²", "what_changes": "the inhibitor"}], "method": {"slab": "The slab was cut from a glass that learned NEP potentials quenched from the melt, and that r²SCAN+rVV10 relaxed to zero stress. Its lower part is held, and the cut bonds there are capped with H. The learned PET-MAD-S 1.6 annealed both the glass and the slab's top, and r²SCAN+rVV10 then chose among several forms. For this record DFT relaxed all but the 43 held atoms of the slab's 115 (Si₃₅N₃₈H₂₄O₁₈), in a periodic cell of 10.92 by 10.79 Å at 90° (1.18 nm²) that is 32.5 Å high.", "dft": "Plane-wave PAW DFT, with a cutoff of 540 eV (around which the plane waves fade out), the Γ point alone, Gaussian smearing of 0.01 eV and a dipole correction. Each gas is one molecule in a box, at the same cutoff. Structures were converged on r²SCAN+rVV10's own forces, to 0.03 eV/Å unless a doubt says otherwise, by our optimiser, in which a learned potential only chooses the next point. Each energy is then a single point with a search for lower electronic states, magnetic ones included. The values in HSE06-D3(BJ), optB88-vdW, rev-vdW-DF2 and ωB97M-V are such single points on r²SCAN+rVV10's structures, and not those methods' own minima or saddles.", "search_for_poses": "Poses of the whole molecule were proposed by the learned potential PET-MAD-S 1.6.0 and another learned potential, from 240 starts and by brief heating. DFT relaxed 7 of the lowest. The bound state is the lowest that stayed whole, of those and of the reactions' own starts, and a lower one may exist.", "search_for_reactions": "The sorts of reaction were chosen by rule, from the molecule's groups and the face's sites. Each was searched with the potential PET-MAD (PET-MAD-S 1.6, learned from r²SCAN without spin), with D3(BJ) added, from many docked starts at a few sites of each kind and from the lowest poses, by climbing from half-made bonds and by driving them. A second search with a learned potential proposed further paths. DFT followed the likeliest paths of the likeliest sorts, going by their tops and by how firmly their products are held. A product is its own path's, and a lower one may lie at another site. A saddle has a negative curvature in DFT, and was followed down on both sides. No barrier was searched for between the gas, the bound state and a path's own start, unless its outcome or doubts say so. A lower path, or another reaction altogether, may exist.", "warnings": "The optimiser's points go through the program's interface for dynamics, which can warn of a trajectory's energy whenever the search jumps to an unrelated structure. A real change of electronic state at a given structure shows against its single point, and is then listed as a doubt.", "states": "All of these are r²SCAN+rVV10's, unless a key names another method. An atom's number is its place in the cell, and a bonded neighbour is any atom within about 1.3 times the sum of the covalent radii, which at a saddle can be a mere contact. Energies count from the surface before the step, with any arriving gas far away. An imaginary wavenumber is from DFT's curvature along a direction that the optimiser's model gave, so its size is a lower limit. A slab's gap and edges are those of the whole thin slab at its k-points, surface states and underside included, so they aren't the material's own. Where a molecule has no bound empty level, its LUMO is a state of its box. The dipole is the whole cell's, and is positive where its positive end is on top. Lists of vibrations hold the other atoms still, and so can give a smaller imaginary one. Positions are those of the molecule and the atoms that hold it, with the vacuum along +z."}, "known_errors": ["This method's transition states missed our check against measurements: r²SCAN+rVV10 put 18 of 19, mostly of small molecules on silicon and metals, lower against the gas than experiments do, and was off by 0.38 eV on average (76% of their mean size, or 3.7 decades in a rate at 250 °C), and rev-vdW-DF2 by 0.30 eV (59%). A second check judged r²SCAN+rVV10's mean errors by pass marks that we fixed beforehand. Its measurements are mostly of small molecules, and its desorptions mostly of weakly bound ones, near 200 K. The 55 free-energy barriers to desorption from metals were 22% off, mostly too high, which passes, but is no better than guessing one value for all (rev-vdW-DF2 was 30% off, mostly too low, and misses). Without Au and Ag r²SCAN+rVV10's error is 32%, which would miss. The 31 on bare oxides and graphite were 18% off, which passes (rev-vdW-DF2 was 29% off, and misses). The 20 prefactors of desorption were 1.5 decades off, mostly too high, which only just passes, but is no better than guessing one value for all. The 16 free-energy barriers to a first reaction on metals were 26% off, mostly too low, which misses (rev-vdW-DF2 was 26% off, mostly too low, and misses). The 14 free-energy barriers to a layer's decomposition on metals were 51% off, mostly too high, which misses, and is no better than guessing one value for all (rev-vdW-DF2 was 50% off, and misses). The worst was four times too high, in a perfect layer that left its fragments no free site, and 3 more layers gave no value. The 10 chances that a precursor reacts at a collision were 4.2 decades off, too high in 8, which misses, and is no better than guessing one value for all (rev-vdW-DF2 was 4.0 decades off, too high in 8, and misses). About half of those references are our estimates from the dose that saturates a face, whereas the calculation is for its best site. The 12 chances that H₂ or CH₄ reacts at a collision with a metal were 1.6 decades off, too high in 12, which passes (rev-vdW-DF2 was 1.0 decades off, too high in 10, and passes). The 43 full layers' densities were 27% off, which misses. On metals the outcome was right for 42 of 43 molecules that react on heating, and 18 of 27 that leave whole, which misses. Another 5 of its slowest cases hadn't ended. No rate was checked for a precursor of Mo, Ru or Hf, on a native oxide, or for any precursor on a layer.", "In r²SCAN+rVV10, 39 bound states moved by 0.02 eV on average (1% of the binding), and by 0.2 eV at most. The tops of 34 fastest reactions moved by 0.11 eV (11% of the barrier): four were lower by 0.1 to 0.5 eV, and three were higher, the worst by 0.8 and 1.2 eV. Once a slower reaction's top fell by 0.5 eV, which made it the fastest. Both searches share their potentials and their rules for sites, so they can miss the same path.", "Outside the rates, energies are electronic ones, extrapolated to no smearing, with no zero-point, thermal or entropy terms and no spin–orbit coupling. They hold for this slab and coverage, and the slab's size wasn't varied for this case.", "The face is one ideal slab, without steps, defects or impurities other than any that its description names, and it carries one such molecule in each cell.", "These are calculated steps on ideal slabs, and no forecast of whether or where a film grows, even where the methods agree. A rule that we built on such steps called 22 of 50 published cases of selective deposition rightly (44%), where always saying “no selectivity” gets 25.", "The Si₂N₂O slab isn't in its lowest form. The values here count from the slab as it was prepared, unless they say otherwise."], "doubts": ["This is one patch of 1.2 nm² of one glass, whose sites differ from each other and from other patches'. Its top has tetrahedra that share an edge, which may be unusually reactive."], "binding": {"value": {"quantity": "adsorption energy, which is negative where it binds. With its sign turned it's the barrier to desorption, if none lies in the way of adsorption", "eV": {"r²SCAN+rVV10": -0.84, "HSE06-D3(BJ)": -0.91, "optB88-vdW": -0.92, "rev-vdW-DF2": -0.75, "ωB97M-V": -0.84}, "agreement": "The slab's 5 methods with dispersion agree on the sign, and span 0.17 eV, or 20% of r²SCAN+rVV10's value."}, "relaxed_poses_above_the_lowest_in_r²SCAN+rVV10_eV": "0.00, 0.00, 0.01, 0.07, 0.08, 0.08, 0.09. These are the relaxations' own energies, before any search for a lower magnetic state.", "held_by": "1 hydrogen bond between its H and the face's N", "shortest_distances_Å": {"its H to the face's N": 2.06}, "states": {"the surface alone": {"bonded_neighbours_Å": {"H110": "O109 0.96", "N113": "H114 1.01, H115 1.01, Si84 1.71"}, "bader_charges_e": {"H110": 0.61, "N113": -1.58}, "gap_eV": {"r²SCAN+rVV10": 4.45, "HSE06-D3(BJ)": 5.21}, "band_edges_from_the_vacuum_eV": {"r²SCAN+rVV10": {"highest_filled": -5.58, "lowest_empty": -1.13}, "HSE06-D3(BJ)": {"highest_filled": -6.24, "lowest_empty": -1.03}}, "dipole_e_Å": -0.1}, "the free molecule": {"bonded_neighbours_Å": {"N116": "H123 1.01, H124 1.01, C117 1.39", "C120": "H127 1.08, C121 1.39, C119 1.39", "H124": "N116 1.01"}, "bader_charges_e": {"N116": -1.15, "C120": -0.02, "H124": 0.39}, "homo_lumo_gap_eV": {"r²SCAN+rVV10": 4.29, "HSE06-D3(BJ)": 5.05}}, "the bound molecule": {"bonded_neighbours_Å": {"H110": "O109 0.97", "N113": "H115 1.01, H114 1.01, Si84 1.72", "N116": "H123 1.01, H124 1.02, C117 1.37", "C120": "H127 1.08, C121 1.39, C119 1.40", "H124": "N116 1.02"}, "bader_charges_e": {"H110": 0.61, "N113": -1.56, "N116": -1.25, "C120": -0.07, "H124": 0.45, "sum over the atoms from the gas": 0.02}, "gap_eV": {"r²SCAN+rVV10": 3.98, "HSE06-D3(BJ)": 4.56}, "dipole_e_Å": -0.19}}, "vibrations": {"method": "r²SCAN+rVV10, harmonic, with imaginary wavenumbers written as negative", "moving_atoms": "C6H9N2", "zero_point_energy_less_the_reactants_eV": 0.04, "wavenumbers_per_cm": [3594, 3569, 3507, 3407, 3182, 3173, 3165, 3158, 3152, 1673, 1640, 1605, 1581, 1528, 1501, 1382, 1364, 1339, 1195, 1174, 1154, 1078, 1042, 1011, 987, 974, 876, 849, 842, 830, 770, 720, 707, 673, 632, 579, 543, 518, 501, 420, 408, 348, 252, 234, 176, 93, 88, 74, 66, 43, 37]}, "positions_Å": "Si84 16.96 2.36 15.33; O109 10.44 1.00 16.63; H110 10.94 0.84 17.45; N113 17.20 2.20 17.03; H114 18.11 1.86 17.29; H115 16.98 3.01 17.60; N116 15.68 -0.40 17.63; C117 14.45 -0.18 18.20; C118 14.12 1.07 18.76; C119 12.87 1.28 19.31; C120 11.91 0.27 19.33; C121 12.23 -0.97 18.79; C122 13.49 -1.20 18.23; H123 15.78 -1.18 17.00; H124 16.24 0.43 17.43; H125 14.86 1.86 18.74; H126 12.64 2.26 19.73; H127 10.94 0.44 19.79; H128 11.50 -1.77 18.78; H129 13.73 -2.16 17.81"}, "reactions": [{"sort": "condensation of its N–H with the face's N–H group", "equation": "NH₂* + aniline → NHPh* + NH₃", "reacting_bonds": {"where_the_path's_search_began": "in place of an NH₂ bonded to one Si, with the molecule's hydrogen going straight to the NH₂", "bonds_to_form": ["H123–N106", "Si76–N116"], "bonds_to_break": ["N116–H123"], "bonds_free_to_break_or_stay": ["Si76–N106"]}, "outcome": "Two saddles were found on the path. At the path's start the molecule had already made a five-fold adduct with the face. Driven back in DFT, that crossed a saddle at about +0.30 eV in r²SCAN+rVV10, which isn't clearly above the rest of the path.", "doubts": ["Some of these results are doubtful; see the notes after them."], "values": [{"quantity": "barrier, from the bound molecule to the highest saddle", "eV": {"r²SCAN+rVV10": 1.6, "HSE06-D3(BJ)": 1.65, "optB88-vdW": 1.64, "rev-vdW-DF2": 1.57, "ωB97M-V": 1.66}, "agreement": "The slab's 5 methods with dispersion span 0.09 eV, or 6% of r²SCAN+rVV10's value."}, {"quantity": "energy of the highest saddle, from the reactants apart", "eV": {"r²SCAN+rVV10": 0.76, "HSE06-D3(BJ)": 0.75, "optB88-vdW": 0.72, "rev-vdW-DF2": 0.82, "ωB97M-V": 0.82}, "agreement": "The slab's 5 methods with dispersion agree on the sign, and span 0.10 eV, or 13% of r²SCAN+rVV10's value."}, {"quantity": "reaction energy with all the products on the surface, from the reactants apart", "eV": {"r²SCAN+rVV10": -0.63, "HSE06-D3(BJ)": -0.69, "optB88-vdW": -0.72, "rev-vdW-DF2": -0.56, "ωB97M-V": -0.68}, "agreement": "The slab's 5 methods with dispersion agree on the sign, and span 0.16 eV, or 25% of r²SCAN+rVV10's value."}, {"quantity": "reaction energy with the by-product in the gas, from the reactants apart", "eV": {"r²SCAN+rVV10": -0.23, "HSE06-D3(BJ)": -0.28, "optB88-vdW": -0.29, "rev-vdW-DF2": -0.18, "ωB97M-V": -0.28}, "agreement": "The slab's 5 methods with dispersion agree on the sign, and span 0.11 eV, or 48% of r²SCAN+rVV10's value."}, {"quantity": "desorption energy of the by-product, which includes the surface's relaxation afterwards, with no barrier searched for", "eV": {"r²SCAN+rVV10": 0.4, "HSE06-D3(BJ)": 0.4, "optB88-vdW": 0.43, "rev-vdW-DF2": 0.38, "ωB97M-V": 0.4}, "agreement": "The slab's 5 methods with dispersion agree on the sign, and span 0.05 eV, or 12% of r²SCAN+rVV10's value."}], "notes": ["Where two minima follow each other on the path, the saddle between them wasn't located. They can differ in conformation or in bonding."], "states": [{"state": "the path's start", "is": "a minimum", "energy_eV": 0.1, "lengths_Å": {"H123–N106": 2.38, "Si76–N116": 1.96, "N116–H123": 1.02, "Si76–N106": 1.78}, "bonded_neighbours_Å": {"Si76": "O78 1.67, N61 1.77, N106 1.78, N116 1.96, N70 2.06, Si57 2.55", "N106": "H108 1.02, H107 1.02, Si76 1.78", "N116": "H123 1.02, H124 1.03, C117 1.45, Si76 1.96", "H123": "N116 1.02"}, "bader_charges_e": {"Si76": 3.21, "N106": -1.54, "N116": -1.33, "H123": 0.43, "sum over the atoms from the gas": 0.04}, "gap_eV": {"r²SCAN+rVV10": 3.52, "HSE06-D3(BJ)": 4.52}, "dipole_e_Å": 0.38}, {"state": "saddle 1", "is": "a saddle", "energy_eV": 0.76, "lengths_Å": {"H123–N106": 1.36, "Si76–N116": 1.89, "N116–H123": 1.25, "Si76–N106": 1.89}, "angles_deg": {"N116–H123–N106": 128, "Si76–N106–H123": 76, "H123–N116–Si76": 78, "N106–Si76–N116": 77}, "imaginary_wavenumber_per_cm": 1274, "bonded_neighbours_Å": {"Si76": "O78 1.67, N61 1.78, N106 1.89, N116 1.89, N70 1.94, Si57 2.50", "N106": "H108 1.01, H107 1.02, Si76 1.89", "N116": "H124 1.02, H123 1.25, C117 1.43, Si76 1.89", "H123": "N116 1.25"}, "bader_charges_e": {"Si76": 3.22, "N106": -1.46, "N116": -1.45, "H123": 0.5}, "gap_eV": {"r²SCAN+rVV10": 4.14, "HSE06-D3(BJ)": 5.04}, "dipole_e_Å": 0.08}, {"state": "intermediate 1", "is": "a minimum", "energy_eV": -0.59, "lengths_Å": {"H123–N106": 1.02, "Si76–N116": 1.76, "N116–H123": 2.63, "Si76–N106": 2.01}, "bonded_neighbours_Å": {"Si76": "O78 1.67, N116 1.76, N61 1.80, N70 1.91, N106 2.01, Si57 2.49", "N106": "H123 1.02, H108 1.02, H107 1.02, Si76 2.01", "N116": "H124 1.01, C117 1.38, Si76 1.76", "H123": "N106 1.02"}, "bader_charges_e": {"Si76": 3.24, "N106": -1.26, "N116": -1.56, "H123": 0.41}, "gap_eV": {"r²SCAN+rVV10": 3.93, "HSE06-D3(BJ)": 4.63}, "dipole_e_Å": 0.02}, {"state": "intermediate 2", "is": "a minimum", "energy_eV": -0.58, "lengths_Å": {"H123–N106": 1.02, "Si76–N116": 1.79, "N116–H123": 2.7, "Si76–N106": 2.03}}, {"state": "saddle 2", "is": "a saddle", "energy_eV": -0.33, "lengths_Å": {"H123–N106": 1.01, "Si76–N116": 1.74, "N116–H123": 3.5, "Si76–N106": 2.88}, "angles_deg": {"N116–H123–N106": 44, "Si76–N106–H123": 151, "H123–N116–Si76": 86, "N106–Si76–N116": 72}, "imaginary_wavenumber_per_cm": 65, "bonded_neighbours_Å": {"Si76": "O78 1.63, N116 1.74, N61 1.77, N70 1.77, Si57 2.40", "N106": "H123 1.01, H108 1.01, H107 1.02", "N116": "H124 1.01, C117 1.40, Si76 1.74", "H123": "N106 1.01"}, "bader_charges_e": {"Si76": 3.23, "N106": -1.13, "N116": -1.57, "H123": 0.37}, "gap_eV": {"r²SCAN+rVV10": 4.34, "HSE06-D3(BJ)": 5.04}, "dipole_e_Å": -0.08}, {"state": "intermediate 3", "is": "a minimum", "energy_eV": -0.64, "lengths_Å": {"H123–N106": 1.02, "Si76–N116": 1.71, "N116–H123": 4.01, "Si76–N106": 4.52}, "bonded_neighbours_Å": {"Si76": "O78 1.63, N116 1.71, N61 1.76, N70 1.77, Si57 2.39", "N106": "H107 1.01, H123 1.02, H108 1.02", "N116": "H124 1.02, C117 1.40, Si76 1.71", "H123": "N106 1.02"}, "bader_charges_e": {"Si76": 3.24, "N106": -1.1, "N116": -1.64, "H123": 0.38}, "gap_eV": {"r²SCAN+rVV10": 4.27, "HSE06-D3(BJ)": 4.89}, "dipole_e_Å": -0.02}, {"state": "the path's end", "is": "a minimum", "energy_eV": -0.63, "lengths_Å": {"H123–N106": 1.02, "Si76–N116": 1.71, "N116–H123": 3.85, "Si76–N106": 4.41}, "bonded_neighbours_Å": {"Si76": "O78 1.63, N116 1.71, N61 1.76, N70 1.77, Si57 2.38", "N106": "H107 1.01, H123 1.02, H108 1.02", "N116": "H124 1.02, C117 1.39, Si76 1.71", "H123": "N106 1.02"}, "bader_charges_e": {"Si76": 3.25, "N106": -1.1, "N116": -1.65, "H123": 0.38}, "gap_eV": {"r²SCAN+rVV10": 4.16, "HSE06-D3(BJ)": 4.86}, "dipole_e_Å": 0.06}, {"state": "the surface after the step", "is": "a minimum", "lengths_Å": {"Si76–N116": 1.72}, "bonded_neighbours_Å": {"Si76": "O78 1.62, N116 1.72, N61 1.76, N70 1.77, Si57 2.38", "N116": "H124 1.01, C117 1.39, Si76 1.72"}, "bader_charges_e": {"Si76": 3.25, "N116": -1.59}, "gap_eV": {"r²SCAN+rVV10": 4.19, "HSE06-D3(BJ)": 4.99}, "band_edges_from_the_vacuum_eV": {"r²SCAN+rVV10": {"highest_filled": -5.53, "lowest_empty": -1.34}, "HSE06-D3(BJ)": {"highest_filled": -5.99, "lowest_empty": -1.0}}, "dipole_e_Å": -0.07}, {"state": "the leaving gas", "is": "a molecule of NH₃", "lengths_Å": {"H123–N106": 1.01}, "bonded_neighbours_Å": {"N106": "H108 1.01, H107 1.01, H123 1.01", "H123": "N106 1.01"}, "bader_charges_e": {"N106": -1.05, "H123": 0.35}, "homo_lumo_gap_eV": {"r²SCAN+rVV10": 6.23, "HSE06-D3(BJ)": 6.76}}], "vibrations_at_its_top": {"method": "r²SCAN+rVV10, harmonic, with imaginary wavenumbers written as negative", "moving_atoms": "C6H11N3OSi", "zero_point_energy_less_the_reactants_eV": -0.02, "wavenumbers_per_cm": [3614, 3578, 3521, 3431, 3406, 3187, 3176, 3166, 3162, 3153, 1788, 1650, 1634, 1621, 1580, 1562, 1523, 1486, 1374, 1362, 1271, 1248, 1198, 1179, 1104, 1050, 1021, 1016, 990, 936, 916, 883, 860, 857, 845, 835, 828, 756, 720, 708, 686, 650, 627, 593, 567, 562, 545, 535, 505, 479, 441, 422, 383, 369, 335, 286, 235, 221, 203, 191, 137, 102, 67, 48, 21, -1275]}, "positions_Å": {"saddle 1": "Si57 7.99 6.40 13.07; N61 9.01 5.17 13.80; N70 6.88 6.45 14.32; Si76 7.80 4.93 15.09; O78 6.53 3.87 14.91; N106 8.83 3.72 16.10; H107 8.26 3.06 16.63; H108 9.54 3.18 15.62; N116 8.13 5.87 16.70; C117 7.16 6.12 17.72; C118 5.84 5.70 17.59; C119 4.94 5.91 18.62; C120 5.34 6.56 19.78; C121 6.65 7.00 19.90; C122 7.56 6.77 18.88; H123 8.86 4.87 16.82; H124 8.64 6.74 16.50; H125 5.50 5.24 16.67; H126 3.92 5.55 18.51; H127 4.63 6.72 20.59; H128 6.97 7.51 20.80; H129 8.59 7.11 18.97", "the surface after the step": "Si57 8.00 6.43 13.03; N61 8.98 5.15 13.76; N70 6.86 6.47 14.28; Si76 7.69 5.07 14.96; O78 6.74 3.76 14.89; N116 8.28 5.32 16.55; C117 7.49 5.85 17.57; C118 6.09 5.70 17.55; C119 5.31 6.25 18.55; C120 5.89 6.97 19.59; C121 7.27 7.12 19.62; C122 8.06 6.57 18.62; H124 9.27 5.51 16.65; H125 5.60 5.16 16.74; H126 4.23 6.11 18.51; H127 5.27 7.40 20.37; H128 7.74 7.69 20.42; H129 9.14 6.71 18.64"}, "notes_on_the_results": {"doubts": ["Another proposed path, which might be lower, came to nothing in DFT. It reacted in another way first."]}}, {"sort": "scission of its N–H bond", "equation": "aniline → NHPh* + H*, by N–H scission, opening one of the face's Si–N bonds", "reacting_bonds": {"where_the_path's_search_began": "with the molecule's H brought to an NH bonded to two Si, and its N to a Si atom bonded to four N and one Si, across the bond between those", "bonds_to_form": ["H123–N83", "N116–Si72"], "bonds_to_break": ["N116–H123", "N83–Si72"]}, "outcome": "One saddle was found on the path.", "values": [{"quantity": "barrier, from the bound molecule to the highest saddle", "eV": {"r²SCAN+rVV10": 1.71, "HSE06-D3(BJ)": 1.76, "optB88-vdW": 1.67, "rev-vdW-DF2": 1.58, "ωB97M-V": 1.83}, "agreement": "The slab's 5 methods with dispersion span 0.25 eV, or 15% of r²SCAN+rVV10's value."}, {"quantity": "energy of the highest saddle, from the reactants apart", "eV": {"r²SCAN+rVV10": 0.87, "HSE06-D3(BJ)": 0.85, "optB88-vdW": 0.75, "rev-vdW-DF2": 0.83, "ωB97M-V": 0.99}, "agreement": "The slab's 5 methods with dispersion agree on the sign, and span 0.24 eV, or 28% of r²SCAN+rVV10's value."}, {"quantity": "reaction energy with all the products on the surface, from the reactants apart", "eV": {"r²SCAN+rVV10": -0.77, "HSE06-D3(BJ)": -0.84, "optB88-vdW": -0.86, "rev-vdW-DF2": -0.67, "ωB97M-V": -0.87}, "agreement": "The slab's 5 methods with dispersion agree on the sign, and span 0.20 eV, or 26% of r²SCAN+rVV10's value."}], "states": [{"state": "the saddle", "is": "a saddle", "energy_eV": 0.87, "lengths_Å": {"H123–N83": 1.25, "N116–Si72": 2.01, "N116–H123": 1.34, "N83–Si72": 1.97}, "angles_deg": {"N116–H123–N83": 131, "Si72–N83–H123": 78, "H123–N116–Si72": 75, "N83–Si72–N116": 73}, "imaginary_wavenumber_per_cm": 1292, "bonded_neighbours_Å": {"Si72": "N77 1.79, N67 1.79, N58 1.86, N83 1.97, N116 2.01, Si64 2.50", "N83": "H100 1.03, H123 1.25, Si80 1.75, Si72 1.97", "N116": "H124 1.02, H123 1.34, C117 1.41, Si72 2.01", "H123": "N83 1.25, N116 1.34"}, "bader_charges_e": {"Si72": 3.15, "N83": -1.8, "N116": -1.43, "H123": 0.51, "sum over the atoms from the gas": -0.15}, "gap_eV": {"r²SCAN+rVV10": 4.2, "HSE06-D3(BJ)": 5.0}, "dipole_e_Å": -0.04}, {"state": "the path's end", "is": "a minimum", "energy_eV": -0.77, "lengths_Å": {"H123–N83": 1.02, "N116–Si72": 1.72, "N116–H123": 2.06, "N83–Si72": 3.76}, "bonded_neighbours_Å": {"Si72": "N116 1.72, N67 1.73, N77 1.77, N58 1.77, Si64 2.43", "N83": "H100 1.01, H123 1.02, Si80 1.70", "N116": "H124 1.02, C117 1.44, Si72 1.72", "H123": "N83 1.02"}, "bader_charges_e": {"Si72": 3.19, "N83": -1.61, "N116": -1.59, "H123": 0.43, "sum over the atoms from the gas": -0.35}, "gap_eV": {"r²SCAN+rVV10": 4.21, "HSE06-D3(BJ)": 5.23}, "dipole_e_Å": 0.05}]}, {"sort": "condensation of its N–H with the face's O–H group", "equation": "OH* + aniline → NHPh* + H₂O", "reacting_bonds": {"where_the_path's_search_began": "in place of an OH bonded to one Si", "bonds_to_form": ["H124–O104", "Si75–N116"], "bonds_to_break": ["N116–H124", "Si75–O104"]}, "outcome": "One saddle was found on the path.", "values": [{"quantity": "barrier, from the bound molecule to the highest saddle", "eV": {"r²SCAN+rVV10": 1.77, "HSE06-D3(BJ)": 1.76, "optB88-vdW": 1.72, "rev-vdW-DF2": 1.66, "ωB97M-V": 1.79}, "agreement": "The slab's 5 methods with dispersion span 0.13 eV, or 7% of r²SCAN+rVV10's value."}, {"quantity": "energy of the highest saddle, from the reactants apart", "eV": {"r²SCAN+rVV10": 0.93, "HSE06-D3(BJ)": 0.86, "optB88-vdW": 0.8, "rev-vdW-DF2": 0.91, "ωB97M-V": 0.95}, "agreement": "The slab's 5 methods with dispersion agree on the sign, and span 0.15 eV, or 16% of r²SCAN+rVV10's value."}, {"quantity": "reaction energy with all the products on the surface, from the reactants apart", "eV": {"r²SCAN+rVV10": -0.39, "HSE06-D3(BJ)": -0.51, "optB88-vdW": -0.46, "rev-vdW-DF2": -0.32, "ωB97M-V": -0.41}, "agreement": "The slab's 5 methods with dispersion agree on the sign, and span 0.19 eV, or 49% of r²SCAN+rVV10's value."}, {"quantity": "reaction energy with the by-product in the gas, from the reactants apart", "eV": {"r²SCAN+rVV10": 0.13, "HSE06-D3(BJ)": -0.03, "optB88-vdW": 0.03, "rev-vdW-DF2": 0.13, "ωB97M-V": 0.07}, "agreement": "The slab's 5 methods with dispersion lie on both sides of zero, and span 0.16 eV, or 123% of r²SCAN+rVV10's value."}, {"quantity": "desorption energy of the by-product, which includes the surface's relaxation afterwards, with no barrier searched for", "eV": {"r²SCAN+rVV10": 0.52, "HSE06-D3(BJ)": 0.49, "optB88-vdW": 0.49, "rev-vdW-DF2": 0.46, "ωB97M-V": 0.47}, "agreement": "The slab's 5 methods with dispersion agree on the sign, and span 0.06 eV, or 12% of r²SCAN+rVV10's value."}], "states": [{"state": "the saddle", "is": "a saddle", "energy_eV": 0.93, "lengths_Å": {"H124–O104": 1.07, "Si75–N116": 1.94, "N116–H124": 1.52, "Si75–O104": 1.88}, "angles_deg": {"N116–H124–O104": 126, "Si75–O104–H124": 85, "H124–N116–Si75": 73, "O104–Si75–N116": 74}, "imaginary_wavenumber_per_cm": 537, "bonded_neighbours_Å": {"Si75": "N79 1.69, N70 1.75, N116 1.94, N59 1.98, O104 1.88", "O104": "H105 0.97, H124 1.07, Si75 1.88", "N116": "H123 1.02, C117 1.40, Si75 1.94", "H124": "O104 1.07"}, "bader_charges_e": {"Si75": 3.2, "O104": -1.35, "N116": -1.46, "H124": 0.62}, "gap_eV": {"r²SCAN+rVV10": 4.13, "HSE06-D3(BJ)": 4.7}, "dipole_e_Å": -0.04}, {"state": "the path's end", "is": "a minimum", "energy_eV": -0.39, "lengths_Å": {"H124–O104": 0.98, "Si75–N116": 1.76, "N116–H124": 1.9, "Si75–O104": 3.87}, "bonded_neighbours_Å": {"Si75": "N79 1.67, N70 1.73, N116 1.76, N59 1.82", "O104": "H105 0.97, H124 0.98", "N116": "H123 1.02, C117 1.42, Si75 1.76", "H124": "O104 0.98"}, "bader_charges_e": {"Si75": 3.21, "O104": -1.23, "N116": -1.56, "H124": 0.61}, "gap_eV": {"r²SCAN+rVV10": 4.31, "HSE06-D3(BJ)": 4.89}, "dipole_e_Å": -0.26}, {"state": "the surface after the step", "is": "a minimum", "lengths_Å": {"Si75–N116": 1.73}, "bonded_neighbours_Å": {"Si75": "N79 1.69, N116 1.73, N70 1.74, N59 1.80", "N116": "H123 1.01, C117 1.39, Si75 1.73"}, "bader_charges_e": {"Si75": 3.22, "N116": -1.58}, "gap_eV": {"r²SCAN+rVV10": 4.07, "HSE06-D3(BJ)": 4.7}, "band_edges_from_the_vacuum_eV": {"r²SCAN+rVV10": {"highest_filled": -5.28, "lowest_empty": -1.22}, "HSE06-D3(BJ)": {"highest_filled": -5.72, "lowest_empty": -1.02}}, "dipole_e_Å": -0.16}]}], "rates": {"about": "Rates are by transition-state theory, from each named method's energies on r²SCAN+rVV10's structures, with a value for each temperature. The spread is the range of the methods' logarithms. rev-vdW-DF2 and optB88-vdW are close kin, so their agreement shows little. Gases are ideal, with their translation, rigid rotation, symmetry number and spin. Calculated vibrations are r²SCAN+rVV10's harmonic ones, of the whole molecule and of the surface's light atoms that it engages. A small imaginary one counts as real, and any under 50 cm⁻¹ is raised to that. Estimated vibrations come from a rule of ours, which turns a gas's rigid motions into soft vibrations and is fitted to calculated ones, so their prefactors are only typical ones. On 919 calculated states, most of them outside that fit, it misses the free energy's thermal part by 12% on average (about 13-fold in a rate at 280 °C), and by far more with bulky ligands, so it's shifted to match a like calculated state where there is one. Every site is taken to cover 0.2 nm², to match the calculated one, to ignore its neighbours and to trap each molecule that strikes it while it's empty. Desorption follows from that by detailed balance. “At once” marks a constant over kT/h, about 10¹³ s⁻¹, where this theory fails and no spread is given. A reaction's rate is how fast an unreacted site is converted for good, if that were its only reaction. A product can fall back until its by-product leaves, or until a further step uses it up, which is assumed to take a second. Only the time that a site spends unreacted is counted, so a rate can exceed that step's. The rate includes the wait for a molecule, so it can't exceed the collisions, and methods that all reach that limit may still differ on the barrier. Tunnelling, other conformers and a weakly bound molecule's free gliding are left out, so the spread isn't the whole error. These are single steps on an ideal face, and not rates of growth.", "celsius": [150, 250, 350, 450], "gas_pressure_Pa": 10, "log10_collisions_with_a_site_per_second": [4.4, 4.4, 4.3, 4.3], "the_whole_molecule": {"vibrations": "calculated", "entropy_of_adsorption_J_per_mol_K_at_250_C_and_1_bar": -173, "desorption": {"log10_prefactor_per_second_at_250_C": 17.2, "arrhenius_activation_energy_eV_at_250_C": {"r²SCAN+rVV10": 0.73, "rev-vdW-DF2": 0.64, "optB88-vdW": 0.81, "HSE06-D3(BJ)": 0.79, "ωB97M-V": 0.73}, "log10_rate_constant_per_second": {"r²SCAN+rVV10": [8.5, 10.2, 11.3, 12.1], "rev-vdW-DF2": [9.6, 11.0, 12.0, 12.7], "optB88-vdW": [7.5, 9.4, 10.6, 11.5], "HSE06-D3(BJ)": [7.7, 9.5, 10.8, 11.6], "ωB97M-V": [8.5, 10.2, 11.3, 12.1], "spread": [2.1, 1.6, 1.4, 1.2]}}, "log10_share_of_sites_taken_if_it_did_not_react": {"r²SCAN+rVV10": [-4.1, -5.8, -7.0, -7.8], "rev-vdW-DF2": [-5.1, -6.7, -7.7, -8.4], "optB88-vdW": [-3.1, -5.0, -6.3, -7.2], "HSE06-D3(BJ)": [-3.3, -5.2, -6.4, -7.3], "ωB97M-V": [-4.1, -5.8, -6.9, -7.8], "spread": [2.0, 1.7, 1.4, 1.2]}}, "reactions": [{"equation": "NH₂* + aniline → NHPh* + NH₃", "vibrations": "calculated", "over_its_transition_state_from_the_bound_molecule": {"log10_prefactor_per_second_at_250_C": 11.4, "arrhenius_activation_energy_eV_at_250_C": {"r²SCAN+rVV10": 1.51, "rev-vdW-DF2": 1.48, "optB88-vdW": 1.55, "HSE06-D3(BJ)": 1.56, "ωB97M-V": 1.57}, "log10_rate_constant_per_second": {"r²SCAN+rVV10": [-6.6, -3.2, -0.8, 0.8], "rev-vdW-DF2": [-6.3, -2.9, -0.6, 1.1], "optB88-vdW": [-7.1, -3.6, -1.2, 0.6], "HSE06-D3(BJ)": [-7.2, -3.7, -1.3, 0.5], "ωB97M-V": [-7.3, -3.8, -1.3, 0.4], "spread": [1.0, 0.9, 0.7, 0.7]}}, "log10_reverse_rate_constant_per_second": {"r²SCAN+rVV10": [-4.8, -1.8, 0.2, 1.6], "rev-vdW-DF2": [-4.6, -1.7, 0.3, 1.7], "optB88-vdW": [-5.4, -2.3, -0.2, 1.3], "HSE06-D3(BJ)": [-5.3, -2.2, -0.2, 1.3], "ωB97M-V": [-6.1, -2.9, -0.7, 0.9], "spread": [1.5, 1.2, 1.0, 0.8]}, "desorption_of_its_by_product": {"log10_prefactor_per_second_at_250_C": 14.9, "arrhenius_activation_energy_eV_at_250_C": {"r²SCAN+rVV10": 0.29, "rev-vdW-DF2": 0.26, "optB88-vdW": 0.32, "HSE06-D3(BJ)": 0.29, "ωB97M-V": 0.29}, "log10_rate_constant_per_second": {"r²SCAN+rVV10": [11.4, 12.1, 12.5, 12.8], "rev-vdW-DF2": [11.7, 12.3, 12.7, 13.0], "optB88-vdW": [11.1, 11.8, 12.3, 12.6], "HSE06-D3(BJ)": [11.4, 12.1, 12.5, 12.8], "ωB97M-V": [11.4, 12.1, 12.5, 12.8], "spread": [0.6, 0.5, 0.4, 0.4]}}, "log10_chance_that_a_colliding_molecule_reacts_before_it_leaves": {"r²SCAN+rVV10": [-15.1, -13.4, -12.1, -11.2], "rev-vdW-DF2": [-15.9, -13.9, -12.6, -11.7], "optB88-vdW": [-14.6, -13.0, -11.8, -10.9], "HSE06-D3(BJ)": [-14.9, -13.2, -12.0, -11.1], "ωB97M-V": [-15.8, -13.9, -12.6, -11.6], "spread": [1.3, 0.9, 0.8, 0.8]}, "log10_rate_per_site_per_second_if_it_were_the_only_reaction": {"r²SCAN+rVV10": [-10.7, -9.0, -7.8, -6.9], "rev-vdW-DF2": [-11.4, -9.6, -8.3, -7.3], "optB88-vdW": [-10.2, -8.6, -7.5, -6.6], "HSE06-D3(BJ)": [-10.5, -8.8, -7.7, -6.8], "ωB97M-V": [-11.4, -9.5, -8.3, -7.3], "spread": [1.2, 1.0, 0.8, 0.7]}}, {"equation": "aniline → NHPh* + H*, by N–H scission, opening one of the face's Si–N bonds", "note": "By r²SCAN+rVV10 at 450 °C its product mostly falls back, so its rate rests on the assumed further step, and would be higher if that is quicker.", "vibrations": "calculated and estimated", "over_its_transition_state_from_the_bound_molecule": {"log10_prefactor_per_second_at_250_C": 11.8, "log10_rate_constant_per_second": {"r²SCAN+rVV10": [-7.2, -3.6, -1.1, 0.7], "rev-vdW-DF2": [-5.7, -2.3, -0.1, 1.6], "optB88-vdW": [-6.8, -3.2, -0.8, 0.9], "HSE06-D3(BJ)": [-7.8, -4.1, -1.5, 0.3], "ωB97M-V": [-8.7, -4.8, -2.1, -0.2], "spread": [3.0, 2.5, 2.0, 1.8]}}, "log10_rate_per_site_per_second_if_it_were_the_only_reaction": {"r²SCAN+rVV10": [-11.3, -9.4, -8.3, -8.8], "rev-vdW-DF2": [-10.8, -9.0, -8.8, -9.5], "optB88-vdW": [-9.9, -8.2, -7.5, -8.2], "HSE06-D3(BJ)": [-11.1, -9.2, -8.0, -8.4], "ωB97M-V": [-12.7, -10.5, -9.0, -8.3], "spread": [2.8, 2.3, 1.5, 1.3]}}, {"equation": "OH* + aniline → NHPh* + H₂O", "vibrations": "calculated and estimated", "over_its_transition_state_from_the_bound_molecule": {"log10_prefactor_per_second_at_250_C": 12.1, "log10_rate_constant_per_second": {"r²SCAN+rVV10": [-7.9, -4.1, -1.5, 0.4], "rev-vdW-DF2": [-6.5, -3.0, -0.5, 1.2], "optB88-vdW": [-7.3, -3.5, -1.0, 0.8], "HSE06-D3(BJ)": [-7.8, -4.0, -1.4, 0.5], "ωB97M-V": [-8.1, -4.3, -1.6, 0.3], "spread": [1.6, 1.3, 1.1, 0.9]}}, "log10_rate_per_site_per_second_if_it_were_the_only_reaction": {"r²SCAN+rVV10": [-12.0, -9.9, -8.4, -7.4], "rev-vdW-DF2": [-11.7, -9.6, -8.2, -7.2], "optB88-vdW": [-10.4, -8.6, -7.3, -6.4], "HSE06-D3(BJ)": [-11.1, -9.1, -7.8, -6.8], "ωB97M-V": [-12.2, -10.1, -8.6, -7.5], "spread": [1.8, 1.5, 1.3, 1.1]}}]}, "run_times": ["placing of the adsorbate's starts, by geometry alone: 5 s on 4 vCPUs (AMD EPYC).", "relaxations with a learned potential, and not DFT, 2 runs (129 atoms): 3 to 46 s each on one shared H100.", "anneals by molecular dynamics, and relaxations with a learned potential, and not DFT, 4 runs (125 to 129 atoms): 40 to 85 s each on one shared H100.", "search for poses with the learned potential PET-MAD-S 1.6.0 and D3 (129 atoms): 1,189 s on 16 vCPUs (Intel Xeon).", "r²SCAN+rVV10 relaxation, with the learned potential PET-MAD choosing the steps, 16 runs (115 to 129 atoms): 37 to 232 s each on 16 vCPUs (AMD EPYC, Intel Xeon).", "r²SCAN+rVV10 single point, with a search for lower electronic states, 24 runs (115 to 129 atoms): 51 to 318 s each on 16 vCPUs (AMD EPYC, Intel Xeon).", "r²SCAN+rVV10 relaxation of a molecule in the DFT code, with the learned potential PET-MAD choosing the steps, 3 runs (3 to 14 atoms): 25 to 70 s each on 8 vCPUs (AMD EPYC, Intel Xeon).", "r²SCAN+rVV10 single point of a molecule in the DFT code, with a search for lower electronic states, 3 runs (3 to 14 atoms): 39 to 70 s each on 8 vCPUs (AMD EPYC, Intel Xeon).", "search for the step's paths with the learned potential PET-MAD and D3(BJ), 3 runs (129 atoms): 3,018 to 6,455 s each on 16 vCPUs (AMD EPYC, Intel Xeon).", "first guesses at the step's saddles with the learned potential PET-MAD and D3(BJ), 3 runs (129 atoms): 537 to 811 s each on 16 vCPUs (AMD EPYC).", "searches for saddles and their ends with a learned potential, and not DFT, 9 runs (129 atoms): 40 to 396 s each on one shared H100.", "turning groups about their bonds, with no energies, 3 runs: 2 to 3 s each on 4 vCPUs (AMD EPYC).", "checks of the proposed structures with the learned potential PET-MAD and D3(BJ), 3 runs (129 atoms): 374 to 951 s each on 8 vCPUs (AMD EPYC).", "r²SCAN+rVV10 search for saddles and their ends in the DFT code, with the learned potential PET-MAD choosing the steps, 3 runs (129 atoms): 740 to 2,932 s each on 32 vCPUs (AMD EPYC, Intel Xeon).", "r²SCAN+rVV10 search for saddles and their ends in the DFT code, with the learned potential PET-MAD choosing the steps, 2 runs (129 atoms): 1,077 to 1,146 s each on 16 vCPUs (AMD EPYC, Intel Xeon).", "rev-vdW-DF2 single point of a molecule in the DFT code, with a search for lower electronic states, 3 runs (3 to 14 atoms): 18 to 49 s each on 8 vCPUs (AMD EPYC, Intel Xeon).", "optB88-vdW single point of a molecule in the DFT code, with a search for lower electronic states, 3 runs (3 to 14 atoms): 18 to 85 s each on 8 vCPUs (AMD EPYC, Intel Xeon).", "HSE06-D3(BJ) single point of a molecule in the DFT code, with a search for lower electronic states, 3 runs (3 to 14 atoms): 19 to 53 s each on 8 vCPUs (AMD EPYC, Intel Xeon).", "ωB97M-V single point of a molecule in the DFT code, with a search for lower electronic states, 3 runs (3 to 14 atoms): 53 to 157 s each on 8 vCPUs (AMD EPYC, Intel Xeon).", "rev-vdW-DF2 single point, with a search for lower electronic states, 2 runs (115 to 129 atoms): 31 to 37 s each on 16 vCPUs (AMD EPYC).", "optB88-vdW single point, with a search for lower electronic states, 2 runs (115 to 129 atoms): 38 to 113 s each on 16 vCPUs (AMD EPYC, Intel Xeon).", "HSE06-D3(BJ) single point, with a search for lower electronic states, 2 runs (115 to 129 atoms): 231 to 400 s each on 16 vCPUs (Intel Xeon).", "ωB97M-V single point, with a search for lower electronic states, 2 runs (115 to 129 atoms): 438 to 1,805 s each on 16 vCPUs (AMD EPYC, Intel Xeon).", "rev-vdW-DF2 single points on 7 structures in the DFT code, with a search for lower electronic states (129 atoms): 681 s on 16 vCPUs (Intel Xeon).", "optB88-vdW single points on 7 structures in the DFT code, with a search for lower electronic states (129 atoms): 336 s on 16 vCPUs (AMD EPYC).", "HSE06-D3(BJ) single points on 7 structures in the DFT code, with a search for lower electronic states (129 atoms): 1,036 s on 16 vCPUs (AMD EPYC).", "ωB97M-V single points on 7 structures in the DFT code, with a search for lower electronic states (129 atoms): 3,470 s on 16 vCPUs (AMD EPYC).", "rev-vdW-DF2 single points on 3 structures in the DFT code, with a search for lower electronic states (129 atoms): 122 s on 16 vCPUs (AMD EPYC).", "optB88-vdW single points on 3 structures in the DFT code, with a search for lower electronic states (129 atoms): 138 s on 16 vCPUs (AMD EPYC).", "HSE06-D3(BJ) single points on 3 structures in the DFT code, with a search for lower electronic states (129 atoms): 1,017 s on 16 vCPUs (Intel Xeon).", "ωB97M-V single points on 3 structures in the DFT code, with a search for lower electronic states (129 atoms): 1,734 s on 16 vCPUs (AMD EPYC).", "rev-vdW-DF2 single points on 4 structures in the DFT code, with a search for lower electronic states (129 atoms): 401 s on 16 vCPUs (Intel Xeon).", "optB88-vdW single points on 4 structures in the DFT code, with a search for lower electronic states (129 atoms): 421 s on 16 vCPUs (Intel Xeon).", "HSE06-D3(BJ) single points on 4 structures in the DFT code, with a search for lower electronic states (129 atoms): 1,009 s on 16 vCPUs (Intel Xeon).", "ωB97M-V single points on 4 structures in the DFT code, with a search for lower electronic states (129 atoms): 5,417 s on 16 vCPUs (Intel Xeon).", "r²SCAN+rVV10 force constants by finite differences in the DFT code, 16 runs (115 to 129 atoms): 343 to 2,480 s each on 16 vCPUs (AMD EPYC, Intel Xeon).", "r²SCAN+rVV10 force constants by finite differences in the DFT code, 2 runs (4 to 14 atoms): 158 to 373 s each on 8 vCPUs (AMD EPYC, Intel Xeon)."]}